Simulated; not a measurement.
{"formula": "SrMgZnSn2", "space_group": "P4/nmm", "property": "plasma frequency and Fermi velocity", "method": {"name": "r²SCAN", "program": "The DFT code and BoltzTraP2 26.3.1", "known_error": "In our tests on 28 metals, its plasma frequencies missed the measured ones by 13% in the median and were mostly too high, most of all in the magnets Fe and FeSn, at 1.7 and 2.6 times the measured."}, "notes": ["BoltzTraP2 interpolated the bands from 9338 irreducible k-points. The sums over the Fermi surface are at 300 K, without spin–orbit coupling. The plasma frequency is Drude's, unscreened. All electrons are taken to have one mean free path λ, which isn't calculated. Correlations that make electrons heavier are left out."], "values": {"plasma_frequency_eV": 4.46, "rms_fermi_velocity_1e5_m_per_s": 9.45, "resistivity_times_mean_free_path_1e-16_ohm_m2": 26.8, "lowest_plasma_frequency_eV": 1.23, "highest_plasma_frequency_eV": 5.39, "resistivity_times_mean_free_path_along_best_axis_1e-16_ohm_m2": 18.8, "resistivity_times_mean_free_path_along_worst_axis_1e-16_ohm_m2": 182}, "structure": {"origin_choice": 2, "cell": {"a": 4.703, "c": 11.764}, "sites": [["Sr", "2c", 0.25, 0.25, 0.2615], ["Mg", "2a", 0.75, 0.25, 0], ["Zn", "2c", 0.25, 0.25, 0.6316], ["Sn", "2b", 0.75, 0.25, 0.5], ["Sn", "2c", 0.25, 0.25, 0.8542]], "relaxed_in": "r²SCAN", "starting_structure": "a calculated one from the Open Quantum Materials Database"}, "ground_state": {"method": "r²SCAN", "program": "dft", "energy_above_hull_meV_per_atom": 0, "magnetic_order": "none"}, "notes_on_the_results": {"notes": ["The plasma frequency is 5.39 eV in the ab plane and 1.23 along c, with a root mean square of 4.46. On their own k-mesh, these sums have 0.22 states per eV and atom at the Fermi level.", "The resistivity times λ is 18.8 × 10⁻¹⁶ Ω m² in the ab plane and 182 along c, with a harmonic mean of 26.8."]}, "run_times": {"this_property": ["r²SCAN single point with band energies (10 atoms, 196 k-points, bands at 40 k-points): 17 s on 4 vCPUs (AMD EPYC).", "r²SCAN single point with band energies, 16 runs (10 atoms, 196 k-points): from 10 s (bands at 92 k-points) to 66 s (bands at 2,335 k-points) on 16 vCPUs (AMD EPYC), summing to 8.1 min.", "BoltzTraP2, band interpolation and Boltzmann transport, 5 runs (10 atoms, 5 bands): from 4 s (40 irreducible k-points) to 19 s (1,320 irreducible k-points) on 4 vCPUs (Intel Xeon), summing to 42 s.", "BoltzTraP2, band interpolation and Boltzmann transport, 2 runs (10 atoms, 5 bands): 57 s (3,480 irreducible k-points) and 6.9 min (9,338 irreducible k-points) on 32 vCPUs.", "Together these used 6.4 vCPU-hours."]}}